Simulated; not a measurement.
{"formula": "GeSiO4", "space_group": "P3_121", "property": "point defect", "of": {"defect": "interstitial H"}, "method": {"name": "DD-RSH-CAM supercell at one k-point, with the atoms held where r²SCAN left them after a search in PBEsol, and corrected for its size", "program": "VASP 6.6.1, with our DFT code for the band gap and the permittivities, and pydefect 0.10.1 for the correction", "known_error": "Hydrogen's levels were 0.13 eV from measured ones on average in eight semiconductors, though in wide gaps it came out deep where a shallow state is also seen."}, "notes": ["Charges from +1 to −1 were calculated, in a supercell of 72 atoms whose images lie 9.9 Å apart. There, at one mean-value k-point, away from Γ, VASP relaxed twelve defect structures with PBEsol, and then, with r²SCAN, the best at each charge that the defect held. A relaxation stops, often at its first step in the second functional, once it is predicted to gain under 4 meV more in the first or 8 meV in the second, and that gain is counted. One that runs out of steps may have up to 50 meV left. The size correction (after Kumagai and Oba) uses a static permittivity of 5.1 to 5.3 by axis.", "Only its likeliest places were calculated, so a lower one may have been missed. Only the nearest neighbours are listed, so longer bonds may be left out.", "In our tests on nine oxides of Zn, Cd or main-group metals, DD-RSH-CAM's gap was always wider than the measured one, by 0.7 eV on average. So this gap may be too wide, and levels may lie nearer one edge or both than is given.", "The remaining notes are on the crystal's structure and ground state.", "The gap in r²SCAN is typically 20 to 30% too narrow, by our tests."], "caution": "Some of these results are doubtful; see the notes after them.", "structure": {"cell": {"a": 4.95, "c": 11.063}, "sites": [["Ge", "3a", 0.4577, 0, "1/3"], ["Si", "3b", 0.4588, 0, "5/6"], ["O", "6c", 0.1063, 0.7015, 0.2791], ["O", "6c", 0.1254, 0.7195, 0.7867]], "relaxed_in": "r²SCAN", "starting_structure": "an ordered model of a disordered alloy, made by putting other elements into a structure from the Materials Project or the Crystallography Open Database and relaxing it with the learned potential PET-OMat"}, "values": {"host_band_gap_eV": 9.34, "stable_charges": [1, -1], "transition_levels": [{"charges": "+1/-1", "above_valence_band_eV": 6.61, "below_conduction_band_eV": 2.73}]}, "ground_state": {"method": "r²SCAN", "program": "our DFT code", "energy_above_hull_meV_per_atom": 41, "magnetic_order": "none"}, "notes_on_the_results": {"notes": ["VASP then ran DD-RSH-CAM on three of the defect's structures and on the perfect cell, with the atoms held. Those are the states that were stable in r²SCAN or might become so, and the hybrid hasn't tested any other charge. The valence-band top is the perfect cell's highest level, moved by r²SCAN's step from its k-point to the true top, and the gap of 9.3 eV is DD-RSH-CAM's by our DFT code. DD-RSH-CAM's share of exact exchange falls from 100% at short range to 38% at long range, which is the inverse of the crystal's electronic permittivity, and is half way between at 0.3 Å.", "As the Fermi level rises through the gap, the defect's charge goes from +1 to −1. (+1/−1) lies 6.61 eV above the valence-band top and 2.73 eV below the conduction-band bottom. It takes more than one electron at once (negative U), and there the charge 0 lies 1.47 eV higher.", "Counting from the valence-band top, the study from r²SCAN's energies, in HSE06's gap of 6.5 eV, has (+1/−1) at 4.63 eV. That puts (+1/−1) 1.88 eV below HSE06's conduction-band bottom.", "At a charge of +1, it has 1 O at 1.02 Å. At a charge of −1, it has 1 Ge at 1.54 Å, and one O atom has moved 0.8 Å away from it.", "At a charge of −1, DD-RSH-CAM leaves a force of 1.1 eV/Å, net of any in the perfect cell, on an atom, so that state might gain up to some tenths of an eV by relaxing."]}, "run_times": {"this_property": ["Our DFT code, r²SCAN DFPT permittivity and Born charges with their ground state (18 atoms, 50 k-points, 50-point k-mesh for the density and further k-points of its own for the field's response): 11 s on 16 vCPUs (AMD EPYC).", "Our DFT code, RPA@r²SCAN dielectric matrix at one q-point with its ground state (18 atoms, 4 k-points, 979 empty bands, 150 eV screening cutoff): 12 s on 16 vCPUs (AMD EPYC).", "Our DFT code, DD-RSH-CAM single point (18 atoms, 36 k-points): 27 s on 16 vCPUs (AMD EPYC).", "Our DFT code, DD-RSH-CAM's screened stand-in single point with band energies (18 atoms, 36 k-points, bands at 1 k-point): 49 s on 16 vCPUs (AMD EPYC).", "Our DFT code, r²SCAN single point (18 atoms, 50 k-points): 7 s on 4 vCPUs (AMD EPYC).", "Our DFT code, HSE06 single point with band energies (18 atoms, 36 k-points, bands at 1 k-point): 31 s on 16 vCPUs (AMD EPYC).", "Our DFT code, r²SCAN single point with band energies (18 atoms, 108 k-points, bands at 4 k-points): 14 s on 4 vCPUs (AMD EPYC).", "Our DFT code, r²SCAN DFPT Γ-point phonons, permittivity and Born charges with their ground state (18 atoms, 50 k-points, 50-point k-mesh for the density and further k-points of its own for the field's response): 34 s on 16 vCPUs (AMD EPYC).", "pydefect, finite-size charge corrections, 14 runs: 2 to 3 s each on 4 vCPUs, summing to 33 s.", "Its runs, timed or not, include those on the perfect crystal, and the semilocal search for the defect's structures."]}}